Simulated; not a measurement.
{"formula": "Ba2MgAlTe5", "space_group": "Cmc2_1", "property": "plasma frequency and Fermi velocity", "method": {"name": "r²SCAN+rVV10", "program": "The DFT code and BoltzTraP2 26.3.1", "known_error": "In our tests on 28 metals, its plasma frequencies missed the measured ones by 13% in the median and were mostly too high, most of all in the magnets Fe and FeSn, at 1.7 and 2.6 times the measured."}, "notes": ["BoltzTraP2 interpolated the bands from 460 irreducible k-points. The sums over the Fermi surface are at 300 K, without spin–orbit coupling. The plasma frequency is Drude's, unscreened. All electrons are taken to have one mean free path λ, which isn't calculated. Correlations that make electrons heavier are left out."], "structure": {"cell": {"a": 4.434, "b": 20.212, "c": 13.722}, "sites": [["Ba", "4a", 0, 0.124, 0], ["Ba", "4a", 0, 0.1224, 0.3767], ["Mg", "4a", 0, 0.2187, 0.7107], ["Al", "4a", 0, 0.4295, 0.1228], ["Te", "4a", 0, 0.0497, 0.7305], ["Te", "4a", 0, 0.2964, 0.346], ["Te", "4a", 0, 0.3049, 0.0625], ["Te", "4a", 0, 0.3576, 0.6903], ["Te", "4a", 0, 0.4957, 0.9621]], "relaxed_in": "r²SCAN+rVV10", "starting_structure": "a calculated one from the Alexandria database"}, "values": {"plasma_frequency_eV": 1.2, "rms_fermi_velocity_1e5_m_per_s": 1.97, "resistivity_times_mean_free_path_1e-16_ohm_m2": 69.9, "lowest_plasma_frequency_eV": 0.84, "highest_plasma_frequency_eV": 1.68, "resistivity_times_mean_free_path_along_best_axis_1e-16_ohm_m2": 37.5, "resistivity_times_mean_free_path_along_worst_axis_1e-16_ohm_m2": 129}, "ground_state": {"method": "r²SCAN+rVV10", "program": "dft", "energy_above_hull_meV_per_atom": 96, "magnetic_order": "none"}, "notes_on_the_results": {"notes": ["The plasma frequency is 1.68 eV along a, 0.91 along b and 0.84 along c, with a root mean square of 1.20. On their own k-mesh, these sums have 0.49 states per eV and atom at the Fermi level.", "The resistivity times λ is 37.5 × 10⁻¹⁶ Ω m² along a, 117 along b and 129 along c, with a harmonic mean of 69.9."]}, "run_times": {"this_property": ["r²SCAN+rVV10 single point with band energies, 7 runs (18 atoms, 80 k-points): from 52 s (bands at 34 k-points) to 3.0 min (bands at 460 k-points) on 16 vCPUs (Intel Xeon), summing to 13 min.", "BoltzTraP2, band interpolation and Boltzmann transport, 4 runs (18 atoms, 10 bands): from 3 s (34 irreducible k-points) to 5 s (460 irreducible k-points) on 4 vCPUs (AMD EPYC), summing to 15 s.", "Together these used 3.6 vCPU-hours."]}}